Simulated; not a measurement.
{"formula": "Ca2RhPt3Al4", "space_group": "P-4m2", "property": "orbital make-up of the electronic states", "method": {"name": "r²SCAN, with Löwdin's projections of the states", "program": "our DFT code", "known_error": "In our tests on 61 crystals, our DFT code and VASP agreed within 0.05 eV on a centre and 1 point on a share nine times in ten, but another choice of orbitals often changes a share by 10 to 60% of itself, and typically moves a centre by 0.1 eV, or by 0.3 for an early metal's d and 0.7 for a metal's p."}, "notes": ["Our DFT code projects the states on free atoms' orbitals, made orthogonal by Löwdin's method, and our own script averages over energy, so counts and shares are approximate.", "A shell's centre is the mean energy of the middle 80% of its filled states, over all its element's atoms, and its marks are the means around their 10% and 90% points. Its count includes its share of the bonds, so a formally empty shell has one too.", "Energies are from the Fermi level, and states are counted down to −12 eV, or −17 for Al 3p. A shell may have gaps between its marks, so its centre is a mean and needn't be a level. Weight in a distant band can pull a mark far out, and the centre too.", "Densities of states are of both spins, and are converged to about 5%, except beside narrow peaks and in dips. Those at the Fermi level are averaged over about 0.1 eV, so beside a steep edge they take in its tail.", "The rest of the states lies in shells that aren't named, such as most elements' outer s, or in no orbital, as between the atoms. Most metals' empty p shells aren't projected on, so their neighbours' counts and shares take in part of that weight.", "The empty d shell of Ca is projected on for the shares, and not for the counts.", "The d shell of Ca is wide enough to take in part of the neighbours' states, so its weight at the Fermi level can be too high.", "These states are calculated without spin–orbit coupling, which would split Pt 5d."], "structure": {"cell": {"a": 4.238, "c": 10.249}, "sites": [["Ca", "2g", 0, 0.5, 0.2423], ["Rh", "1a", 0, 0, 0], ["Pt", "1b", 0.5, 0.5, 0], ["Pt", "2g", 0, 0.5, 0.6339], ["Al", "1c", 0.5, 0.5, 0.5], ["Al", "1d", 0, 0, 0.5], ["Al", "2g", 0, 0.5, 0.8769]], "relaxed_in": "r²SCAN", "starting_structure": "a calculated one from the Alexandria database"}, "values": {"filled_shells": {"Rh 4d": {"electrons_per_atom": 8.6, "centre_eV": -2.63, "lower_mark_eV": -4.7, "upper_mark_eV": -1.5}, "Pt 5d": {"electrons_per_atom": 9.2, "centre_eV": -4.01, "lower_mark_eV": -5.3, "upper_mark_eV": -2.6}, "Al 3p": {"electrons_per_atom": 2.2, "centre_eV": -3.47, "lower_mark_eV": -6.7, "upper_mark_eV": -0.5}}, "states_at_the_fermi_level_per_eV_per_atom": 0.36, "mean_states_per_eV_per_atom_in_ranges_from_the_fermi_level": {"−1.5 to 0 eV": 0.34, "−0.3 to 0 eV": 0.35, "0 to 0.3 eV": 0.38, "0 to 1.5 eV": 0.45}, "shares_at_the_fermi_level_percent": {"Al 3p": 45, "Ca 3d": 15, "Pt 5d": 14, "Rh 4d": 7, "the rest": 19}, "states_at_the_fermi_level_per_eV_per_atom_of_its_element": {"Ca 3d": 0.28, "Rh 4d": 0.23, "Pt 5d": 0.17, "Al 3p": 0.41}}, "ground_state": {"method": "r²SCAN", "program": "our DFT code", "energy_above_hull_meV_per_atom": 20, "magnetic_order": "none"}, "notes_on_the_results": {"notes": ["Within 1.5 eV of the Fermi level the density of states, per eV and atom and averaged over about 0.1 eV, is highest (0.53) at +0.80 eV. Within 1.5 eV of the Fermi level it is lowest (0.30) at −1.25 eV."]}, "run_times": {"this_property": ["Our DFT code, r²SCAN single point with density of states, 2 runs (10 atoms, 324 k-points, 1,792-point k-mesh for the density of states): 23 to 24 s each on 16 vCPUs (AMD EPYC).", "Of these, the runs added for the analysis of the shells (methods run: r²SCAN) used 6.1 vCPU-minutes.", "Of these, the runs added for the analysis of the Fermi level (methods run: r²SCAN) used 6.4 vCPU-minutes.", "A calculation may also rest on runs that weren't added for it."]}}